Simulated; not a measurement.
{"formula": "La7Y5", "space_group": "C2/m", "property": "Bader charges", "method": {"name": "r²SCAN, with Bader's analysis of the density", "program": "our DFT code", "known_error": "In our tests on over 100 crystals, our DFT code's and VASP's mean charges of an element differed by 0.01 e in the median, and by about 0.3 e at most, in perchlorates, where our DFT code's match a calculation with all the electrons."}, "notes": ["Sites are numbered by element in the order of the structure's list, and are given only where an element's atoms differ by 0.05 e or more.", "A Bader charge is not an oxidation state: in a salt it's usually smaller, and in an alloy it also counts how the atoms share the space.", "Our own script averages the atoms' charges, and gives any maximum of the density on a bond between two like atoms of a non-metal or metalloid to those atoms.", "The remaining notes are on the crystal's structure and ground state.", "r²SCAN can give a metal moments that are too large, or that the real one lacks, and can choose the wrong order."], "caution": "Some of these results are doubtful; see the notes after them.", "values": {"mean_charges_e": null}, "structure": {"cell": {"a": 19.403, "b": 3.737, "c": 13.606, "beta": 118.14}, "sites": [["La", "2a", 0, 0, 0], ["La", "4i", 0.1397, 0, 0.7519], ["La", "4i", 0.1674, 0, 0.5035], ["La", "4i", 0.4722, 0, 0.7492], ["Y", "2d", 0, 0.5, 0.5], ["Y", "4i", 0.1922, 0, 0.2462], ["Y", "4i", 0.3311, 0, 0.9974]], "relaxed_in": "r²SCAN", "starting_structure": "a calculated one from the Alexandria database"}, "ground_state": {"method": "r²SCAN", "program": "our DFT code", "energy_above_hull_meV_per_atom": 21, "magnetic_order": "antiferromagnetic"}, "notes_on_the_results": {"notes": ["A run for this analysis departs from the ground state's: a moment differs by 0.54 μB. So one of the two isn't converged, or they are in different states. For that reason its figures, which follow, don't count as the crystal's values.", "Bader charges, in e, as each element's mean: La −0.14 and Y +0.20.", "Where an element's atoms differ, their charges by site are: La1 +0.02, La2 −0.33, La3 +0.02 and La4 −0.20.", "The atoms' regions have mean volumes, in Å³, of: La 38.9 and Y 32.6."]}, "run_times": {"this_property": ["Our DFT code, r²SCAN single point with Bader charges, 2 runs (24 atoms, 150 k-points, spin-polarised): 23 to 25 min each on 16 vCPUs (AMD EPYC)."]}}